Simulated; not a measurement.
{"formula": "Sr4Mg3Rh2", "space_group": "C2/m", "property": "plasma frequency and Fermi velocity", "method": {"name": "r²SCAN", "program": "The DFT code and BoltzTraP2 26.3.1", "known_error": "In our tests on 28 metals, its plasma frequencies missed the measured ones by 13% in the median and were mostly too high, most of all in the magnets Fe and FeSn, at 1.7 and 2.6 times the measured."}, "notes": ["BoltzTraP2 interpolated the bands from 1594 irreducible k-points. The sums over the Fermi surface are at 300 K, without spin–orbit coupling. The plasma frequency is Drude's, unscreened. All electrons are taken to have one mean free path λ, which isn't calculated. Correlations that make electrons heavier are left out."], "values": {"plasma_frequency_eV": 3.0, "rms_fermi_velocity_1e5_m_per_s": 4.05, "resistivity_times_mean_free_path_1e-16_ohm_m2": 23.7, "lowest_plasma_frequency_eV": 2.44, "highest_plasma_frequency_eV": 3.25, "resistivity_times_mean_free_path_along_best_axis_1e-16_ohm_m2": 20.0, "resistivity_times_mean_free_path_along_worst_axis_1e-16_ohm_m2": 35.5}, "structure": {"cell": {"a": 17.291, "b": 4.243, "c": 8.004, "beta": 110.64}, "sites": [["Sr", "4i", 0.2259, 0, 0.1783], ["Sr", "4i", 0.4243, 0, 0.6436], ["Mg", "2a", 0, 0, 0], ["Mg", "4i", 0.0946, 0, 0.7498], ["Rh", "4i", 0.4089, 0, 0.0489]], "relaxed_in": "r²SCAN", "starting_structure": "a calculated one from the Alexandria database"}, "ground_state": {"method": "r²SCAN", "program": "dft", "energy_above_hull_meV_per_atom": 47, "magnetic_order": "none"}, "notes_on_the_results": {"notes": ["The plasma frequency is 3.25 eV along c, 3.24 along b and 2.44 normal to the bc plane, with a root mean square of 3.00. On their own k-mesh, these sums have 0.64 states per eV and atom at the Fermi level.", "The resistivity times λ is 20.0 × 10⁻¹⁶ Ω m² at 2° from c, 20.7 along b and 35.5 at 2° from the normal to the bc plane, with a harmonic mean of 23.7."]}, "run_times": {"this_property": ["r²SCAN single point with band energies, 7 runs (9 atoms, 160 k-points): from 11 s (bands at 86 k-points) to 33 s (bands at 1,594 k-points) on 16 vCPUs (AMD EPYC), summing to 2.1 min.", "BoltzTraP2, band interpolation and Boltzmann transport, 4 runs (9 atoms, 6 bands): from 3 s (86 irreducible k-points) to 17 s (1,594 irreducible k-points) on 4 vCPUs (AMD EPYC), summing to 30 s.", "Together these used 35 vCPU-minutes."]}}